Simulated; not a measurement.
{"formula": "LaYIn6", "space_group": "P4/mmm", "property": "Bader charges", "method": {"name": "r²SCAN, with Bader's analysis of the density", "program": "our DFT code", "known_error": "In our tests on over 100 crystals, our DFT code's and VASP's mean charges of an element differed by 0.01 e in the median, and by about 0.3 e at most, in perchlorates, where our DFT code's match a calculation with all the electrons."}, "notes": ["Sites are numbered by element in the order of the structure's list, and are given only where an element's atoms differ by 0.05 e or more.", "A Bader charge is not an oxidation state: in a salt it's usually smaller, and in an alloy it also counts how the atoms share the space.", "Our own script averages the atoms' charges, and gives any maximum of the density on a bond between two like atoms of a non-metal or metalloid to those atoms.", "Electrons between the atoms, as in an electride, count as an atom's unless the density has a maximum there."], "structure": {"cell": {"a": 4.697, "c": 9.362}, "sites": [["La", "1a", 0, 0, 0], ["Y", "1b", 0, 0, 0.5], ["In", "1c", 0.5, 0.5, 0], ["In", "1d", 0.5, 0.5, 0.5], ["In", "4i", 0, 0.5, 0.2574]], "relaxed_in": "r²SCAN", "starting_structure": "a calculated one from the Materials Project"}, "values": {"mean_charges_e": {"La": 1.21, "Y": 1.46, "In": -0.45}, "charges_of_unlike_sites_e": {"In1": -0.4, "In2": -0.47, "In3": -0.45}, "mean_basin_volumes_Å3": {"La": 23.5, "Y": 17.6, "In": 27.6}}, "ground_state": {"method": "r²SCAN", "program": "our DFT code", "energy_above_hull_meV_per_atom": 3, "magnetic_order": "none"}, "run_times": {"this_property": ["Our DFT code, r²SCAN single point with Bader charges (8 atoms, 432 k-points): 19 s on 4 vCPUs (AMD EPYC)."]}}